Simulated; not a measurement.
{"series": "The Σ9 (114)[1-10] symmetric tilt boundary in fcc crystals", "what_changes": "the crystal", "about": "These values are gathered from the members' own records, and the series may have further members that aren't given here. A pair of members is compared in the methods that have both. The methods disagree on it if two put it in opposite orders, each by more than any stated margin, and it's otherwise too close to tell if one is within that margin. Signs are counted likewise. A percentage is null where the mean size is within the margin. Agreement between methods doesn't show that they're right.", "quantities": [{"quantity": "the boundary's energy, in J/m²", "methods_and_checks": [{"for": ["Ag", "Al", "Au", "Cu", "Ir", "Rh"], "about": "DFT at 0 K in the DFT code, on the lowest form that a search with potentials found, but for any that was set aside. r²SCAN relaxed it, and PBEsol and RPBE are single points, scaled to their own bulk volumes. The parted faces keep the boundary's repeat, with no larger reconstruction, and may keep part of the boundary. This sort missed its lab check, of clean boundaries in metals. The median of three of our higher-energy boundaries stood for a polycrystal. The energies were measured hot, and ours are at 0 K. Works of separation are unchecked."}, {"for": ["Co", "Ni", "Pd", "Pt"], "about": "DFT at 0 K in the DFT code, on the lowest form that a search with potentials found, but for any that was set aside. The parted faces keep the boundary's repeat, with no larger reconstruction, and may keep part of the boundary. This sort missed its lab check, of clean boundaries in metals. The median of three of our higher-energy boundaries stood for a polycrystal. The energies were measured hot, and ours are at 0 K. Works of separation are unchecked."}], "members": [{"member": "Ag", "note": "Few or none of the search's random starts led straight to this form, so a lower one may well exist. The grains are distorted even in their middles (an atom's neighbours lie up to 0.18 Å from their places), so the two boundaries interact. ", "r²SCAN": 0.35, "PBEsol": 0.43, "RPBE": 0.278}, {"member": "Al", "r²SCAN": 0.528, "PBEsol": 0.437, "RPBE": 0.389}, {"member": "Au", "note": "Few or none of the search's random starts led straight to this form, so a lower one may well exist. With all its atoms free, the cleaved cell's thin grains or its second boundary changed, and r²SCAN's work of separation was 1.76 J/m². So the half of it around that boundary was held, which can leave the work a few per cent high. The grains are distorted even in their middles (an atom's neighbours lie up to 0.23 Å from their places), so the two boundaries interact. ", "r²SCAN": 0.273, "PBEsol": 0.37, "RPBE": 0.23}, {"member": "Co"}, {"member": "Cu", "note": "Few or none of the search's random starts led straight to this form, so a lower one may well exist. The grains are distorted even in their middles (an atom's neighbours lie up to 0.14 Å from their places), so the two boundaries interact. ", "r²SCAN": 0.664, "PBEsol": 0.683, "RPBE": 0.54}, {"member": "Ir", "note": "Few or none of the search's random starts led straight to this form, so a lower one may well exist. With all its atoms free, the cleaved cell's thin grains or its second boundary changed, and r²SCAN's work of separation was 4.76 J/m². So the half of it around that boundary was held, which can leave the work a few per cent high.", "r²SCAN": 1.63, "PBEsol": 1.736, "RPBE": 1.478}, {"member": "Ni"}, {"member": "Pd"}, {"member": "Pt"}, {"member": "Rh", "r²SCAN": 1.258, "PBEsol": 1.342, "RPBE": 1.109}]}, {"quantity": "the work of separation, in J/m²", "methods_and_checks": [{"for": ["Ag", "Al", "Au", "Cu", "Ir", "Rh"], "about": "DFT at 0 K in the DFT code, on the lowest form that a search with potentials found, but for any that was set aside. r²SCAN relaxed it, and PBEsol and RPBE are single points, scaled to their own bulk volumes. The parted faces keep the boundary's repeat, with no larger reconstruction, and may keep part of the boundary. This sort missed its lab check, of clean boundaries in metals. The median of three of our higher-energy boundaries stood for a polycrystal. The energies were measured hot, and ours are at 0 K. Works of separation are unchecked."}, {"for": ["Co", "Ni", "Pd", "Pt"], "about": "DFT at 0 K in the DFT code, on the lowest form that a search with potentials found, but for any that was set aside. The parted faces keep the boundary's repeat, with no larger reconstruction, and may keep part of the boundary. This sort missed its lab check, of clean boundaries in metals. The median of three of our higher-energy boundaries stood for a polycrystal. The energies were measured hot, and ours are at 0 K. Works of separation are unchecked."}], "members": [{"member": "Ag", "note": "Few or none of the search's random starts led straight to this form, so a lower one may well exist. The grains are distorted even in their middles (an atom's neighbours lie up to 0.18 Å from their places), so the two boundaries interact. ", "r²SCAN": 1.84, "PBEsol": 2.02, "RPBE": 1.1}, {"member": "Al", "r²SCAN": 1.76, "PBEsol": 1.89, "RPBE": 1.44}, {"member": "Au", "note": "Few or none of the search's random starts led straight to this form, so a lower one may well exist. With all its atoms free, the cleaved cell's thin grains or its second boundary changed, and r²SCAN's work of separation was 1.76 J/m². So the half of it around that boundary was held, which can leave the work a few per cent high. The grains are distorted even in their middles (an atom's neighbours lie up to 0.23 Å from their places), so the two boundaries interact. ", "r²SCAN": 1.83, "PBEsol": 2.08, "RPBE": 1.08}, {"member": "Co"}, {"member": "Cu", "note": "Few or none of the search's random starts led straight to this form, so a lower one may well exist. The grains are distorted even in their middles (an atom's neighbours lie up to 0.14 Å from their places), so the two boundaries interact. ", "r²SCAN": 3.12, "PBEsol": 3.29, "RPBE": 2.2}, {"member": "Ir", "note": "Few or none of the search's random starts led straight to this form, so a lower one may well exist. With all its atoms free, the cleaved cell's thin grains or its second boundary changed, and r²SCAN's work of separation was 4.76 J/m². So the half of it around that boundary was held, which can leave the work a few per cent high.", "r²SCAN": 4.85, "PBEsol": 5.19, "RPBE": 3.98}, {"member": "Ni"}, {"member": "Pd"}, {"member": "Pt"}, {"member": "Rh", "r²SCAN": 4.35, "PBEsol": 4.74, "RPBE": 3.47}]}, {"quantity": "the excess volume, in Å³/Å²", "methods_and_checks": [{"for": ["Ag", "Al", "Au", "Cu", "Ir", "Rh"], "about": "DFT at 0 K in the DFT code, on the lowest form that a search with potentials found, but for any that was set aside. r²SCAN relaxed it, and PBEsol and RPBE are single points, scaled to their own bulk volumes. The parted faces keep the boundary's repeat, with no larger reconstruction, and may keep part of the boundary. This sort missed its lab check, of clean boundaries in metals. The median of three of our higher-energy boundaries stood for a polycrystal. The energies were measured hot, and ours are at 0 K. Works of separation are unchecked."}, {"for": ["Co", "Ni", "Pd", "Pt"], "about": "DFT at 0 K in the DFT code, on the lowest form that a search with potentials found, but for any that was set aside. The parted faces keep the boundary's repeat, with no larger reconstruction, and may keep part of the boundary. This sort missed its lab check, of clean boundaries in metals. The median of three of our higher-energy boundaries stood for a polycrystal. The energies were measured hot, and ours are at 0 K. Works of separation are unchecked."}], "members": [{"member": "Ag", "note": "Few or none of the search's random starts led straight to this form, so a lower one may well exist. The grains are distorted even in their middles (an atom's neighbours lie up to 0.18 Å from their places), so the two boundaries interact. ", "r²SCAN": 0.13}, {"member": "Al", "r²SCAN": 0.39}, {"member": "Au", "note": "Few or none of the search's random starts led straight to this form, so a lower one may well exist. With all its atoms free, the cleaved cell's thin grains or its second boundary changed, and r²SCAN's work of separation was 1.76 J/m². So the half of it around that boundary was held, which can leave the work a few per cent high. The grains are distorted even in their middles (an atom's neighbours lie up to 0.23 Å from their places), so the two boundaries interact. ", "r²SCAN": 0.15}, {"member": "Co"}, {"member": "Cu", "note": "Few or none of the search's random starts led straight to this form, so a lower one may well exist. The grains are distorted even in their middles (an atom's neighbours lie up to 0.14 Å from their places), so the two boundaries interact. ", "r²SCAN": 0.12}, {"member": "Ir", "note": "Few or none of the search's random starts led straight to this form, so a lower one may well exist. With all its atoms free, the cleaved cell's thin grains or its second boundary changed, and r²SCAN's work of separation was 4.76 J/m². So the half of it around that boundary was held, which can leave the work a few per cent high.", "r²SCAN": 0.31}, {"member": "Ni"}, {"member": "Pd"}, {"member": "Pt"}, {"member": "Rh", "r²SCAN": 0.16}]}]}